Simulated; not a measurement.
{"formula": "BiGaIr2S6", "space_group": "P2_1/m", "property": "spin–orbit splittings at the band edges", "method": {"name": "r²SCAN with spin–orbit coupling", "program": "dft", "known_error": "In our tests on 11 semiconductors with no atom heavier than tellurium, r²SCAN's split-off energies were typically 5% under the measured ones (in Carrier and Wei, arXiv:cond-mat/0403409), while its gaps are usually too narrow, and its spin splittings have had only one test against measurement (Sakano et al., arXiv:1205.3005)."}, "notes": ["The bands, and so the gap, were made self-consistent with spin–orbit coupling, with no atom moved.", "The crystal has an inversion, which with time reversal keeps every level twofold, so no band's spins are split.", "Coordinates of k are in the reciprocal axes of the conventional cell."], "caution": "The crystal's structure or ground state is in some doubt; see the notes after the results.", "structure": {"cell": {"a": 10.56, "b": 3.683, "c": 11.565, "beta": 116.24}, "sites": [["Bi", "2e", 0.0995, 0.25, 0.372], ["Ga", "2e", 0.6623, 0.25, 0.9211], ["Ir", "2e", 0.2516, 0.25, 0.7526], ["Ir", "2e", 0.4572, 0.25, 0.3532], ["S", "2e", 0.0499, 0.25, 0.7963], ["S", "2e", 0.2537, 0.25, 0.1446], ["S", "2e", 0.4587, 0.25, 0.7228], ["S", "2e", 0.6322, 0.25, 0.5699], ["S", "2e", 0.6399, 0.25, 0.107], ["S", "2e", 0.8554, 0.25, 0.3917]], "relaxed_in": "r²SCAN", "starting_structure": "a calculated one from the Open Quantum Materials Database"}, "values": {"r²SCAN_gap_without_the_coupling_eV": 0.97, "r²SCAN_gap_with_the_coupling_eV": 0.89, "valence_top_at": "zone-boundary point k = (0.5, 0, 0)", "conduction_bottom_at": "near k = (0.5, 0.35, −0.5)", "valence_spin_splitting_meV": 0, "valence_spin_splitting_coefficient_α_eV_Å": 0, "conduction_spin_splitting_meV": 0, "conduction_spin_splitting_coefficient_α_eV_Å": 0}, "ground_state": {"method": "r²SCAN", "program": "dft", "energy_above_hull_meV_per_atom": 28, "magnetic_order": "none"}, "notes_on_the_results": {"notes": ["Without the coupling, neither edge is a threefold level that lies clear of the other bands, so no split-off energy is given.", "The remaining notes are on the crystal's structure and ground state.", "Spin–orbit coupling narrows the gap in r²SCAN little, if at all. In our tests on such compounds of Pb, Bi or Po, that gap was typically 20 to 30% narrower than HSE06's, which may itself be too wide."]}, "run_times": {"this_property": ["r²SCAN+SOC single point with band energies (20 atoms, 24 k-points, with a search for the band edges over many further k-points): 45 s on 16 vCPUs (AMD EPYC)."]}}